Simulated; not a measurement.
{"formula": "Ti6FeRu5", "space_group": "Immm", "property": "relaxed structure and formation energy", "method": {"name": "r²SCAN", "program": "dft", "known_error": "On alloys and other crystals with few anions or none in our tests, it missed measured formation enthalpies by 0.05 eV per atom and volumes by 1.5% on average. Its competing phases and elements may have used any of our builds. Put on one zero, their energies agreed within 0.13 meV per atom in nine of ten, but about one magnetic run in fifty ended in another state."}, "notes": ["A learned potential took the relaxation's first steps, and DFT finished it. No distortion of lower symmetry was looked for, except any that an order of spins or orbitals brings, so the crystal may be unstable against one.", "The hull is built from a list of measured and predicted phases of these elements, in the same method. Most of those were relaxed by a learned potential and then loosely by DFT, which in a few left the potential's cell as it was.", "In our tests the cohesive energies of 22 transition metals missed by 0.4 eV per atom on average, and a compound carries its elements' errors in proportion.", "The states at the Fermi level are averaged over about 0.1 eV.", "A label such as Ti1 counts that element's sites, in the structure's order.", "The formation energy is relative to ω-Ti (lower in r²SCAN than its usual form), ferromagnetic bcc Fe and hcp Ru.", "Our list of phases has no other structure of this formula, so none was compared.", "r²SCAN puts the magnetic metals Cr, Fe and Co too low in energy beside many of their compounds, so one that has been made can seem unstable, most of all where that element is among its competing phases. In our tests, the formation energies of CoSb, Co₂P, Zr₂Co, HfCo₂, FeGe, FeSi and Cr₃Si lay about 0.1 to 0.2 eV per atom above measured ones, but those of Pt's alloys with Cr or Fe (CrPt₃, FePt, FePt₃ and Fe₃Pt) lay about as far below."], "values": {"formation_energy_eV_per_atom": -0.728, "energy_above_hull_meV_per_atom": 9, "cohesive_energy_eV_per_atom": 6.08, "band_gap_eV": 0.0, "states_at_fermi_level_per_eV_per_atom": 0.22, "unenhanced_sommerfeld_coefficient_mJ_per_K2_per_mol_of_atoms": 0.53, "density_g_per_cm3": 8.29, "volume_Å3_per_atom": 14.16, "magnetic_order": "none", "list_of_orders": [{"order": "parallel spins on Fe (0.2 μB on Fe)", "energy_meV_per_magnetic_atom": 0}, {"order": "spins opposed in half of the Fe–Fe pairs at 4.31 Å (0.3 μB on Fe)", "energy_meV_per_magnetic_atom": 15.1}, {"order": "spins opposed in all of the Fe–Fe pairs at 4.31 Å (0.4 μB on Fe)", "energy_meV_per_magnetic_atom": 28}], "dimensions_of_bonding": 3, "is_polar": false, "nearest_neighbours_Å": {"Ti–Fe": 2.61, "Ti–Ru": 2.61}, "neighbours": {"Ti1": "6 Ru (2 at 2.61, 2 at 2.65 and 2 at 2.66 Å), 2 Fe at 2.63 Å and 6 Ti (1 at 3.00, 4 at 3.03 and 1 at 3.10 Å)", "Ti2": "1 Fe at 2.61 Å, 7 Ru (3 at 2.63, 3 at 2.65 and 1 at 2.68 Å) and 6 Ti (1 at 3.02, 2 at 3.03 and 3 at 3.08 Å)", "Fe": "8 Ti (4 at 2.61 and 4 at 2.63 Å) and 6 Ru (4 at 3.04 and 2 at 3.05 Å)", "Ru1": "8 Ti (4 at 2.63 and 4 at 2.65 Å), 4 Ru at 3.05 Å and 2 Fe at 3.05 Å", "Ru2": "8 Ti (2 at 2.61, 4 at 2.63 and 2 at 2.68 Å), 2 Fe at 3.04 Å and 4 Ru (2 at 3.05 and 2 at 3.06 Å)", "Ru3": "8 Ti (6 at 2.65 and 2 at 2.66 Å) and 6 Ru (4 at 3.05 and 2 at 3.06 Å)"}, "lowest_mixture_of_other_formulas": [{"formula": "TiRu", "space_group": "Pm-3m", "share_of_atoms": 0.833, "formation_energy_eV_per_atom": -0.839, "structure_is_from": "the Materials Project"}, {"formula": "TiFe", "space_group": "Pm-3m", "share_of_atoms": 0.167, "formation_energy_eV_per_atom": -0.228, "structure_is_from": "the Materials Project"}], "energy_above_that_mixture_meV_per_atom": 9}, "structure": {"cell": {"a": 4.31, "b": 6.1, "c": 12.926}, "sites": [["Ti", "4g", 0, 0.2461, 0], ["Ti", "8l", 0, 0.2521, 0.3351], ["Fe", "2b", 0, 0.5, 0.5], ["Ru", "2c", 0.5, 0.5, 0], ["Ru", "4i", 0, 0, 0.1655], ["Ru", "4j", 0.5, 0, 0.3332]], "relaxed_in": "r²SCAN", "before_relaxation": {"source": "a calculated one from the Alexandria database", "space_group": "Immm", "cell": {"a": 4.344, "b": 6.125, "c": 12.978}, "sites": [["Ti", "4g", 0, 0.2459, 0], ["Ti", "8l", 0, 0.2522, 0.3352], ["Fe", "2b", 0, 0.5, 0.5], ["Ru", "2c", 0.5, 0.5, 0], ["Ru", "4i", 0, 0, 0.1658], ["Ru", "4j", 0.5, 0, 0.3333]]}}, "notes_on_the_results": {"notes": ["This is the lowest state found from 12 collinear starts. The list's distances and energies, per Fe, are from rougher runs with fewer k-points, on the structure relaxed from parallel spins. With the two compared states relaxed and with the full k-points, this state lies 2.9 meV per Fe below the state whose large Fe spins are parallel.", "It has no gap, as the valence and conduction bands overlap, by at least 0.60 eV."]}, "run_times": {"relaxation_and_ground_state": ["The learned potential PET-OMat, first guess at the structure, which DFT may not use (12 atoms): 7 s on 4 vCPUs (Intel Xeon).", "r²SCAN single point, 7 runs (12 atoms): from 13 s (192 k-points, light settings) to 62 s (192 k-points, spin-polarised, light settings) on 4 vCPUs (AMD EPYC), summing to 4.4 min.", "r²SCAN single point, 17 runs: from 11 s (12 atoms, 540 k-points) to 2.2 min (48 atoms, 144 k-points, spin-polarised) on 16 vCPUs (AMD EPYC), summing to 15 min.", "r²SCAN relaxation, 11 runs: from 12 s (12 atoms, 240 k-points, 5 steps) to 5.4 min (48 atoms, 144 k-points, spin-polarised, 4 steps) on 16 vCPUs, summing to 16 min.", "r²SCAN single point (12 atoms, 160 k-points, spin-polarised, light settings): 49 s on 4 vCPUs (AMD EPYC).", "r²SCAN single point, 2 runs (12 atoms, 240 k-points, spin-polarised, light settings): 16 to 21 s each on 16 vCPUs (AMD EPYC).", "r²SCAN single point with band energies, 2 runs (12 atoms, 243 k-points): 12 s (bands at 220 k-points) and 34 s (bands at 714 k-points) on 16 vCPUs (AMD EPYC).", "r²SCAN single point with band energies, 2 runs (12 atoms, 243 k-points): 25 s (bands at 56 k-points) and 29 s (bands at 52 k-points) on 4 vCPUs (AMD EPYC).", "Together these used 9.1 vCPU-hours."]}}